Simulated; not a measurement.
{"material": "amorphous Al₀.₇Ga₀.₃O₁.₅ on 4H-SiC", "family": "amorphous insulators on GaN and silicon carbide", "design": {"channel": "4H-SiC", "host": "Al", "guest": "Ga", "share": 0.3, "nitrogen": 0}, "what": "one periodic stack of amorphous Al₀.₇Ga₀.₃O₁.₅ and 4H-SiC(0001), with two interfaces", "formula": "Al32Ga14C120H24O81Si120", "method": "Quenched from the melt with the learned potential PET-MAD, and partly relaxed in r²SCAN with the channel's inner planes held. The barriers use this stack's line-up, HSE06 edges for the channel, and dielectric-dependent PBE0 edges for the vibrating glass. The channel is two mirrored halves, whose backs are capped with hydrogen and face each other across a gap.", "check_against_measurements": {"summary": "Barriers for holes were compared with 18 photoemission values from three groups, mostly of simple oxides on GaN. A change of insulator within one group's values was 0.63 eV off, against 1.03 eV for predicting no change, but among the metal oxides alone it was hardly better than predicting no change. Barriers for electrons failed the same check (1.6 eV off, no better than no change), and oxynitrides, the interface's own dipole and the other properties are unchecked.", "properties": {"barrier for holes": {"bar": "missed, with an error in a change of 0.63 eV, where 0.5 was allowed and predicting no change gives 1.03", "least_change_taken_as_resolved": "0.65 eV"}}, "failed": {"barrier for electrons": "an error in a change of 1.63 eV, against a bar of 0.50 and 1.60 for predicting no change"}}, "known_limit": "Against 12 measured cases on GaN and SiC, ten of this method's conduction edges were within about 0.8 eV, as often high as low. MgO's was about 3 eV too low, and that of an oxide of Al and Ti 1.5 eV too high. So a change in the barrier for electrons between insulators was no better than predicting none.", "caveats": ["By our own rule, a cell is partly crystallised if its cations' strongest Bragg peak is over half a perfect crystal's. Glassy ones have 0.15 to 0.4 of it, and some lie between.", "The hybrid's gaps of these glasses can miss those of real films by about 2 eV either way. Silica's is 9.9 eV against a measured 8.9 (Afanas'ev and Stesmans, 2000), and MgO's barriers on GaN are 2.3 eV for holes and 0.1 for electrons, against a measured 1.2 and 2.8 (Supardan and colleagues, 2019)."], "against_photoemission": "This very pair wasn't compared. In the check's Al₂O₃ on 4H-SiC, the insulator's conduction edge over the channel's valence edge is 0.82 eV below one group's measured value, and the barrier for holes is 0.71 eV above one group's measured value. This design may miss by another amount.", "quench_ps": 13.8, "partly_crystallised": false, "strongest_bragg_peak_of_the_cations": 0.332, "barriers_ev": {"electrons": 0.107, "holes": 2.962}, "r2scan_gap_at_one_k_point_ev": 2.589, "largest_force_left_ev_angstrom": 0.129, "structure_from_learned_potential": {"lattice_angstrom": [[9.228, 5.328, 0.0], [-9.228, 5.328, 0.0], [0.0, 0.0, 44.476]], "sites_fractional": [["Si", 0.996, 0.4949, 0.6163], ["Si", 0.1651, 0.8371, 0.6166], ["Si", 0.9971, 0.9984, 0.6166], ["Si", 0.1678, 0.3359, 0.6159], ["Si", 0.335, 0.6685, 0.6156], ["Si", 0.3366, 0.1661, 0.6173], ["Si", 0.499, 0.4976, 0.6163], ["Si", 0.6651, 0.8356, 0.6167], ["Si", 0.4983, 0.9956, 0.616], ["Si", 0.6632, 0.3311, 0.6158], ["Si", 0.836, 0.6661, 0.6158], ["Si", 0.8332, 0.1635, 0.6157], ["C", 0.1637, 0.6661, 0.6038], ["C", 0.3331, 0.9986, 0.6019], ["C", 0.1668, 0.1667, 0.6037], ["C", 0.333, 0.5004, 0.6016], ["C", 0.5, 0.8324, 0.6011], ["C", 0.4991, 0.3323, 0.6017], ["C", 0.6682, 0.6675, 0.6035], ["C", 0.8326, 0.9988, 0.6015], ["C", 0.6661, 0.1645, 0.6028], ["C", 0.8326, 0.4987, 0.6017], ["C", 0.9992, 0.8336, 0.6019], ["C", 0.9993, 0.3318, 0.602], ["Si", 0.1659, 0.6667, 0.5602], ["Si", 0.3333, 0.9998, 0.5597], ["Si", 0.1668, 0.1667, 0.5603], ["Si", 0.3333, 0.4999, 0.5595], ["Si", 0.5001, 0.8332, 0.5593], ["Si", 0.4995, 0.3329, 0.5596], ["Si", 0.667, 0.6669, 0.5601], ["Si", 0.8331, 0.9996, 0.5594], ["Si", 0.6663, 0.1661, 0.5598], ["Si", 0.8332, 0.4999, 0.5594], ["Si", 0.9998, 0.8334, 0.5595], ["Si", 0.9998, 0.3331, 0.5594], ["C", 0.1667, 0.5, 0.5455], ["C", 0.3333, 0.8333, 0.5455], ["C", 0.1667, 1.0, 0.5455], ["C", 0.3333, 0.3333, 0.5455], ["C", 0.5, 0.6667, 0.5455], ["C", 0.5, 0.1667, 0.5455], ["C", 0.6667, 0.5, 0.5455], ["C", 0.8333, 0.8333, 0.5455], ["C", 0.6667, 1.0, 0.5455], ["C", 0.8333, 0.3333, 0.5455], ["C", 0.0, 0.6667, 0.5455], ["C", 0.0, 0.1667, 0.5455], ["Si", 0.1667, 0.5, 0.5029], ["Si", 0.3333, 0.8333, 0.5029], ["Si", 0.1667, 1.0, 0.5029], ["Si", 0.3333, 0.3333, 0.5029], ["Si", 0.5, 0.6667, 0.5029], ["Si", 0.5, 0.1667, 0.5029], ["Si", 0.6667, 0.5, 0.5029], ["Si", 0.8333, 0.8333, 0.5029], ["Si", 0.6667, 1.0, 0.5029], ["Si", 0.8333, 0.3333, 0.5029], ["Si", 0.0, 0.6667, 0.5029], ["Si", 0.0, 0.1667, 0.5029], ["C", 0.1667, 0.6667, 0.4888], ["C", 0.3333, 0.0, 0.4888], ["C", 0.1667, 0.1667, 0.4888], ["C", 0.3333, 0.5, 0.4888], ["C", 0.5, 0.8333, 0.4888], ["C", 0.5, 0.3333, 0.4888], ["C", 0.6667, 0.6667, 0.4888], ["C", 0.8333, 0.0, 0.4888], ["C", 0.6667, 0.1667, 0.4888], ["C", 0.8333, 0.5, 0.4888], ["C", 0.0, 0.8333, 0.4888], ["C", 0.0, 0.3333, 0.4888], ["Si", 0.1667, 0.6667, 0.4463], ["Si", 0.3333, 0.0, 0.4463], ["Si", 0.1667, 0.1667, 0.4463], ["Si", 0.3333, 0.5, 0.4463], ["Si", 0.5, 0.8333, 0.4463], ["Si", 0.5, 0.3333, 0.4463], ["Si", 0.6667, 0.6667, 0.4463], ["Si", 0.8333, 0.0, 0.4463], ["Si", 0.6667, 0.1667, 0.4463], ["Si", 0.8333, 0.5, 0.4463], ["Si", 0.0, 0.8333, 0.4463], ["Si", 0.0, 0.3333, 0.4463], ["C", 1.0, 0.5, 0.4323], ["C", 0.1667, 0.8333, 0.4323], ["C", 0.0, 0.0, 0.4323], ["C", 0.1667, 0.3333, 0.4323], ["C", 0.3333, 0.6667, 0.4323], ["C", 0.3333, 0.1667, 0.4323], ["C", 0.5, 0.5, 0.4323], ["C", 0.6667, 0.8333, 0.4323], ["C", 0.5, 1.0, 0.4323], ["C", 0.6667, 0.3333, 0.4323], ["C", 0.8333, 0.6667, 0.4323], ["C", 0.8333, 0.1667, 0.4323], ["Si", 1.0, 0.5, 0.3897], ["Si", 0.1667, 0.8333, 0.3897], ["Si", 0.0, 0.0, 0.3897], ["Si", 0.1667, 0.3333, 0.3897], ["Si", 0.3333, 0.6667, 0.3897], ["Si", 0.3333, 0.1667, 0.3897], ["Si", 0.5, 0.5, 0.3897], ["Si", 0.6667, 0.8333, 0.3897], ["Si", 0.5, 1.0, 0.3897], ["Si", 0.6667, 0.3333, 0.3897], ["Si", 0.8333, 0.6667, 0.3897], ["Si", 0.8333, 0.1667, 0.3897], ["C", 0.1667, 0.6667, 0.3755], ["C", 0.3333, 0.0, 0.3755], ["C", 0.1667, 0.1667, 0.3755], ["C", 0.3333, 0.5, 0.3755], ["C", 0.5, 0.8333, 0.3755], ["C", 0.5, 0.3333, 0.3755], ["C", 0.6667, 0.6667, 0.3755], ["C", 0.8333, 0.0, 0.3755], ["C", 0.6667, 0.1667, 0.3755], ["C", 0.8333, 0.5, 0.3755], ["C", 0.0, 0.8333, 0.3755], ["C", 0.0, 0.3333, 0.3755], ["H", 0.1667, 0.6667, 0.3515], ["H", 0.3333, 0.0, 0.3515], ["H", 0.1667, 0.1667, 0.3515], ["H", 0.3333, 0.5, 0.3515], ["H", 0.5, 0.8333, 0.3515], ["H", 0.5, 0.3333, 0.3515], ["H", 0.6667, 0.6667, 0.3515], ["H", 0.8333, 0.0, 0.3515], ["H", 0.6667, 0.1667, 0.3515], ["H", 0.8333, 0.5, 0.3515], ["H", 0.0, 0.8333, 0.3515], ["H", 0.0, 0.3333, 0.3515], ["Si", 0.0003, 0.5064, 0.0001], ["Si", 0.1679, 0.838, 0.0009], ["Si", 0.0085, 0.0091, 0.9973], ["Si", 0.1675, 0.3431, 0.0013], ["Si", 0.336, 0.6758, 0.0006], ["Si", 0.3369, 0.1721, 0.0011], ["Si", 0.5, 0.5039, 0.9983], ["Si", 0.6698, 0.8422, 0.9991], ["Si", 0.5002, 0.0031, 0.0008], ["Si", 0.6639, 0.3357, 0.9994], ["Si", 0.832, 0.6684, 0.9988], ["Si", 0.8344, 0.1725, 0.9987], ["C", 0.1675, 0.6708, 0.0148], ["C", 0.3338, 0.0036, 0.015], ["C", 0.1702, 0.175, 0.0138], ["C", 0.3374, 0.5077, 0.0137], ["C", 0.5021, 0.8383, 0.0145], ["C", 0.5009, 0.3402, 0.0144], ["C", 0.6664, 0.6702, 0.0124], ["C", 0.839, 0.0066, 0.0127], ["C", 0.6667, 0.17, 0.0139], ["C", 0.8324, 0.5026, 0.0134], ["C", 0.999, 0.8365, 0.0129], ["C", 0.9996, 0.339, 0.0141], ["Si", 0.1667, 0.6672, 0.0569], ["Si", 0.3334, 0.0005, 0.057], ["Si", 0.1668, 0.1678, 0.0564], ["Si", 0.3347, 0.5014, 0.0565], ["Si", 0.5004, 0.8343, 0.0567], ["Si", 0.5002, 0.3349, 0.0566], ["Si", 0.6665, 0.667, 0.0559], ["Si", 0.8347, 0.0012, 0.0557], ["Si", 0.6668, 0.1672, 0.0563], ["Si", 0.8332, 0.5003, 0.0563], ["Si", 0.9994, 0.8339, 0.056], ["Si", 0.9995, 0.334, 0.0565], ["C", 0.1667, 0.5, 0.0706], ["C", 0.3333, 0.8333, 0.0706], ["C", 0.1667, 1.0, 0.0706], ["C", 0.3333, 0.3333, 0.0706], ["C", 0.5, 0.6667, 0.0706], ["C", 0.5, 0.1667, 0.0706], ["C", 0.6667, 0.5, 0.0706], ["C", 0.8333, 0.8333, 0.0706], ["C", 0.6667, 1.0, 0.0706], ["C", 0.8333, 0.3333, 0.0706], ["C", 0.0, 0.6667, 0.0706], ["C", 0.0, 0.1667, 0.0706], ["Si", 0.1667, 0.5, 0.1132], ["Si", 0.3333, 0.8333, 0.1132], ["Si", 0.1667, 1.0, 0.1132], ["Si", 0.3333, 0.3333, 0.1132], ["Si", 0.5, 0.6667, 0.1132], ["Si", 0.5, 0.1667, 0.1132], ["Si", 0.6667, 0.5, 0.1132], ["Si", 0.8333, 0.8333, 0.1132], ["Si", 0.6667, 1.0, 0.1132], ["Si", 0.8333, 0.3333, 0.1132], ["Si", 0.0, 0.6667, 0.1132], ["Si", 0.0, 0.1667, 0.1132], ["C", 0.1667, 0.6667, 0.1274], ["C", 0.3333, 0.0, 0.1274], ["C", 0.1667, 0.1667, 0.1274], ["C", 0.3333, 0.5, 0.1274], ["C", 0.5, 0.8333, 0.1274], ["C", 0.5, 0.3333, 0.1274], ["C", 0.6667, 0.6667, 0.1274], ["C", 0.8333, 0.0, 0.1274], ["C", 0.6667, 0.1667, 0.1274], ["C", 0.8333, 0.5, 0.1274], ["C", 0.0, 0.8333, 0.1274], ["C", 0.0, 0.3333, 0.1274], ["Si", 0.1667, 0.6667, 0.1698], ["Si", 0.3333, 0.0, 0.1698], ["Si", 0.1667, 0.1667, 0.1698], ["Si", 0.3333, 0.5, 0.1698], ["Si", 0.5, 0.8333, 0.1698], ["Si", 0.5, 0.3333, 0.1698], ["Si", 0.6667, 0.6667, 0.1698], ["Si", 0.8333, 0.0, 0.1698], ["Si", 0.6667, 0.1667, 0.1698], ["Si", 0.8333, 0.5, 0.1698], ["Si", 0.0, 0.8333, 0.1698], ["Si", 0.0, 0.3333, 0.1698], ["C", 1.0, 0.5, 0.1839], ["C", 0.1667, 0.8333, 0.1839], ["C", 0.0, 0.0, 0.1839], ["C", 0.1667, 0.3333, 0.1839], ["C", 0.3333, 0.6667, 0.1839], ["C", 0.3333, 0.1667, 0.1839], ["C", 0.5, 0.5, 0.1839], ["C", 0.6667, 0.8333, 0.1839], ["C", 0.5, 1.0, 0.1839], ["C", 0.6667, 0.3333, 0.1839], ["C", 0.8333, 0.6667, 0.1839], ["C", 0.8333, 0.1667, 0.1839], ["Si", 1.0, 0.5, 0.2264], ["Si", 0.1667, 0.8333, 0.2264], ["Si", 0.0, 0.0, 0.2264], ["Si", 0.1667, 0.3333, 0.2264], ["Si", 0.3333, 0.6667, 0.2264], ["Si", 0.3333, 0.1667, 0.2264], ["Si", 0.5, 0.5, 0.2264], ["Si", 0.6667, 0.8333, 0.2264], ["Si", 0.5, 1.0, 0.2264], ["Si", 0.6667, 0.3333, 0.2264], ["Si", 0.8333, 0.6667, 0.2264], ["Si", 0.8333, 0.1667, 0.2264], ["C", 0.1667, 0.6667, 0.2406], ["C", 0.3333, 0.0, 0.2406], ["C", 0.1667, 0.1667, 0.2406], ["C", 0.3333, 0.5, 0.2406], ["C", 0.5, 0.8333, 0.2406], ["C", 0.5, 0.3333, 0.2406], ["C", 0.6667, 0.6667, 0.2406], ["C", 0.8333, 0.0, 0.2406], ["C", 0.6667, 0.1667, 0.2406], ["C", 0.8333, 0.5, 0.2406], ["C", 0.0, 0.8333, 0.2406], ["C", 0.0, 0.3333, 0.2406], ["H", 0.1667, 0.6667, 0.2647], ["H", 0.3333, 0.0, 0.2647], ["H", 0.1667, 0.1667, 0.2647], ["H", 0.3333, 0.5, 0.2647], ["H", 0.5, 0.8333, 0.2647], ["H", 0.5, 0.3333, 0.2647], ["H", 0.6667, 0.6667, 0.2647], ["H", 0.8333, 0.0, 0.2647], ["H", 0.6667, 0.1667, 0.2647], ["H", 0.8333, 0.5, 0.2647], ["H", 0.0, 0.8333, 0.2647], ["H", 0.0, 0.3333, 0.2647], ["O", 0.8303, 0.4915, 0.7078], ["O", 0.5339, 0.2999, 0.7159], ["O", 0.08, 0.441, 0.7082], ["O", 0.3493, 0.6744, 0.6522], ["Al", 0.3543, 0.2346, 0.7212], ["O", 0.1325, 0.8241, 0.8283], ["O", 0.3772, 0.6769, 0.8552], ["O", 0.8633, 0.5841, 0.8179], ["Al", 0.2087, 0.5785, 0.7818], ["O", 0.4862, 0.9778, 0.6528], ["O", 0.5719, 0.4063, 0.9058], ["O", 0.3437, 0.0671, 0.8116], ["O", 0.0398, 0.027, 0.9615], ["O", 0.4453, 0.6599, 0.6993], ["Al", 0.66, 0.8672, 0.9255], ["Ga", 0.3278, 0.2223, 0.7962], ["Ga", 0.0226, 0.5729, 0.7227], ["Al", 0.824, 0.9882, 0.6773], ["Al", 0.6931, 0.0525, 0.8208], ["Al", 0.5027, 0.1606, 0.9432], ["Al", 0.6715, 0.7968, 0.7855], ["O", 0.4572, 0.1774, 0.8642], ["Al", 0.7163, 0.806, 0.7256], ["O", 0.8498, 0.8492, 0.6982], ["Al", 0.1673, 0.2149, 0.8544], ["O", 0.6323, 0.5978, 0.731], ["O", 0.3289, 0.6853, 0.9633], ["O", 0.0297, 0.8597, 0.9155], ["Ga", 0.9846, 0.7651, 0.7982], ["O", 0.3066, 0.2544, 0.758], ["Ga", 0.6798, 0.5395, 0.7997], ["O", 0.3454, 0.0173, 0.9215], ["O", 0.6466, 0.2062, 0.9154], ["Al", 0.4546, 0.5846, 0.7333], ["O", 0.9091, 0.3625, 0.9057], ["Al", 0.4858, 0.8313, 0.6805], ["O", 0.2831, 0.7368, 0.8036], ["O", 0.1736, 0.3784, 0.9647], ["O", 0.3372, 0.8822, 0.8619], ["Al", 0.5809, 0.2609, 0.8359], ["O", 0.2009, 0.4574, 0.811], ["O", 0.1587, 0.201, 0.8148], ["Al", 0.4055, 0.2841, 0.8858], ["O", 0.8027, 0.7375, 0.7872], ["O", 0.3503, 0.1722, 0.9644], ["Al", 0.8014, 0.1934, 0.9255], ["O", 0.6641, 0.8507, 0.9634], ["O", 0.2987, 0.5286, 0.7552], ["O", 0.3889, 0.9391, 0.7583], ["O", 0.5561, 0.7589, 0.7519], ["O", 0.6717, 0.3421, 0.6521], ["O", 0.7332, 0.153, 0.7531], ["Ga", 0.386, 0.5356, 0.8327], ["Al", 0.2253, 0.7119, 0.843], ["O", 0.2737, 0.2321, 0.9151], ["Al", 0.7421, 0.3868, 0.8979], ["O", 0.3648, 0.8798, 0.7015], ["O", 0.867, 0.8924, 0.8662], ["O", 0.8232, 0.6516, 0.9614], ["Al", 0.2777, 0.8972, 0.7921], ["Al", 0.9078, 0.4639, 0.8347], ["O", 0.0709, 0.5363, 0.8565], ["O", 0.7472, 0.3677, 0.857], ["O", 0.1292, 0.8636, 0.7685], ["O", 0.4898, 0.0009, 0.9636], ["Al", 0.2402, 0.8933, 0.7302], ["Ga", 0.009, 0.6946, 0.9363], ["O", 0.1728, 0.8398, 0.964], ["O", 0.1742, 0.6923, 0.9201], ["Al", 0.8482, 0.0449, 0.8676], ["O", 0.8494, 0.1573, 0.653], ["Al", 0.3407, 0.8531, 0.9367], ["O", 0.836, 0.1853, 0.9627], ["Al", 0.0338, 0.2684, 0.8044], ["Al", 0.8733, 0.1136, 0.7416], ["O", 0.4958, 0.5008, 0.9587], ["Al", 0.0706, 0.4113, 0.8859], ["Ga", 0.3494, 0.5058, 0.6728], ["O", 0.0286, 0.2376, 0.8707], ["O", 0.8129, 0.9384, 0.7548], ["Ga", 0.9923, 0.8266, 0.6789], ["O", 0.0239, 0.2459, 0.763], ["O", 0.343, 0.3784, 0.8596], ["O", 0.696, 0.7261, 0.9141], ["O", 0.6415, 0.3269, 0.9632], ["O", 0.1905, 0.0799, 0.8682], ["O", 0.1685, 0.3577, 0.6536], ["O", 0.2154, 0.4681, 0.9125], ["Al", 0.7606, 0.2929, 0.7794], ["O", 0.522, 0.359, 0.8131], ["O", 0.1597, 0.8581, 0.6537], ["Ga", 0.3071, 0.3848, 0.9378], ["O", 0.7933, 0.0382, 0.9082], ["O", 0.9404, 0.149, 0.7039], ["O", 0.4889, 0.492, 0.6523], ["O", 0.6561, 0.9298, 0.7063], ["O", 0.9191, 0.362, 0.8037], ["O", 0.6109, 0.9196, 0.7945], ["Ga", 0.1652, 0.3614, 0.7356], ["Al", 0.8676, 0.787, 0.8953], ["O", 0.6637, 0.859, 0.6532], ["O", 0.4899, 0.8459, 0.9126], ["Ga", 0.3403, 0.0055, 0.6745], ["O", 0.9755, 0.9805, 0.6534], ["O", 0.2571, 0.049, 0.7102], ["O", 0.6442, 0.1818, 0.8097], ["O", 0.858, 0.6576, 0.6536], ["O", 0.0124, 0.5239, 0.9629], ["O", 0.6486, 0.9816, 0.8573], ["Ga", 0.1815, 0.0317, 0.9349], ["Al", 0.6731, 0.4533, 0.7301], ["O", 0.552, 0.6226, 0.8079], ["Al", 0.4786, 0.8528, 0.8732], ["Al", 0.1718, 0.5502, 0.943], ["Al", 0.668, 0.5609, 0.933], ["O", 0.9706, 0.4684, 0.6541], ["O", 0.3469, 0.1581, 0.6533], ["Ga", 0.9974, 0.3109, 0.6763], ["Ga", 0.566, 0.9507, 0.7526], ["Al", 0.2837, 0.0078, 0.8509], ["O", 0.074, 0.7588, 0.71], ["Al", 0.8189, 0.4837, 0.6685], ["O", 0.8373, 0.5868, 0.9076], ["O", 0.3117, 0.3778, 0.7091], ["O", 0.7199, 0.4283, 0.7675], ["O", 0.8782, 0.115, 0.8249], ["O", 0.0678, 0.575, 0.7614]]}, "structure_after_r2scan": {"lattice_angstrom": [[9.228, 5.328, 0.0], [-9.228, 5.328, 0.0], [0.0, 0.0, 44.476]], "sites_fractional": [["Si", 0.9955, 0.4916, 0.6163], ["Si", 0.1646, 0.8339, 0.6166], ["Si", 0.996, 0.9949, 0.6167], ["Si", 0.1669, 0.3327, 0.6159], ["Si", 0.3343, 0.6653, 0.6158], ["Si", 0.3357, 0.1628, 0.6177], ["Si", 0.4981, 0.4944, 0.6166], ["Si", 0.664, 0.8319, 0.6166], ["Si", 0.4977, 0.9927, 0.6161], ["Si", 0.662, 0.328, 0.616], ["Si", 0.8348, 0.6628, 0.6159], ["Si", 0.8318, 0.1599, 0.6158], ["C", 0.1633, 0.6631, 0.604], ["C", 0.3327, 0.996, 0.602], ["C", 0.1661, 0.1636, 0.604], ["C", 0.3323, 0.4974, 0.6018], ["C", 0.4989, 0.8296, 0.6012], ["C", 0.4979, 0.3293, 0.6019], ["C", 0.667, 0.6641, 0.6037], ["C", 0.8317, 0.9956, 0.6016], ["C", 0.665, 0.1617, 0.6029], ["C", 0.832, 0.4956, 0.6018], ["C", 0.9983, 0.8305, 0.6021], ["C", 0.9983, 0.3284, 0.6022], ["Si", 0.1659, 0.6665, 0.5602], ["Si", 0.3333, 0.9995, 0.5598], ["Si", 0.1668, 0.1665, 0.5604], ["Si", 0.3332, 0.4996, 0.5596], ["Si", 0.5001, 0.8331, 0.5594], ["Si", 0.4994, 0.3327, 0.5598], ["Si", 0.667, 0.6668, 0.5602], ["Si", 0.833, 0.9993, 0.5595], ["Si", 0.6662, 0.1657, 0.56], ["Si", 0.8332, 0.4997, 0.5595], ["Si", 0.9997, 0.8332, 0.5596], ["Si", 0.9998, 0.3328, 0.5596], ["C", 0.1667, 0.5, 0.5455], ["C", 0.3333, 0.8333, 0.5455], ["C", 0.1667, 1.0, 0.5455], ["C", 0.3333, 0.3333, 0.5455], ["C", 0.5, 0.6667, 0.5455], ["C", 0.5, 0.1667, 0.5455], ["C", 0.6667, 0.5, 0.5455], ["C", 0.8333, 0.8333, 0.5455], ["C", 0.6667, 1.0, 0.5455], ["C", 0.8333, 0.3333, 0.5455], ["C", 0.0, 0.6667, 0.5455], ["C", 0.0, 0.1667, 0.5455], ["Si", 0.1667, 0.5, 0.5029], ["Si", 0.3333, 0.8333, 0.5029], ["Si", 0.1667, 1.0, 0.5029], ["Si", 0.3333, 0.3333, 0.5029], ["Si", 0.5, 0.6667, 0.5029], ["Si", 0.5, 0.1667, 0.5029], ["Si", 0.6667, 0.5, 0.5029], ["Si", 0.8333, 0.8333, 0.5029], ["Si", 0.6667, 1.0, 0.5029], ["Si", 0.8333, 0.3333, 0.5029], ["Si", 0.0, 0.6667, 0.5029], ["Si", 0.0, 0.1667, 0.5029], ["C", 0.1667, 0.6667, 0.4888], ["C", 0.3333, 0.0, 0.4888], ["C", 0.1667, 0.1667, 0.4888], ["C", 0.3333, 0.5, 0.4888], ["C", 0.5, 0.8333, 0.4888], ["C", 0.5, 0.3333, 0.4888], ["C", 0.6667, 0.6667, 0.4888], ["C", 0.8333, 0.0, 0.4888], ["C", 0.6667, 0.1667, 0.4888], ["C", 0.8333, 0.5, 0.4888], ["C", 0.0, 0.8333, 0.4888], ["C", 0.0, 0.3333, 0.4888], ["Si", 0.1667, 0.6667, 0.4463], ["Si", 0.3333, 0.0, 0.4463], ["Si", 0.1667, 0.1667, 0.4463], ["Si", 0.3333, 0.5, 0.4463], ["Si", 0.5, 0.8333, 0.4463], ["Si", 0.5, 0.3333, 0.4463], ["Si", 0.6667, 0.6667, 0.4463], ["Si", 0.8333, 0.0, 0.4463], ["Si", 0.6667, 0.1667, 0.4463], ["Si", 0.8333, 0.5, 0.4463], ["Si", 0.0, 0.8333, 0.4463], ["Si", 0.0, 0.3333, 0.4463], ["C", 1.0, 0.5, 0.4323], ["C", 0.1667, 0.8333, 0.4323], ["C", 0.0, 0.0, 0.4323], ["C", 0.1667, 0.3333, 0.4323], ["C", 0.3333, 0.6667, 0.4323], ["C", 0.3333, 0.1667, 0.4323], ["C", 0.5, 0.5, 0.4323], ["C", 0.6667, 0.8333, 0.4323], ["C", 0.5, 1.0, 0.4323], ["C", 0.6667, 0.3333, 0.4323], ["C", 0.8333, 0.6667, 0.4323], ["C", 0.8333, 0.1667, 0.4323], ["Si", 1.0, 0.5, 0.3897], ["Si", 0.1667, 0.8333, 0.3897], ["Si", 0.0, 0.0, 0.3897], ["Si", 0.1667, 0.3333, 0.3897], ["Si", 0.3333, 0.6667, 0.3897], ["Si", 0.3333, 0.1667, 0.3897], ["Si", 0.5, 0.5, 0.3897], ["Si", 0.6667, 0.8333, 0.3897], ["Si", 0.5, 1.0, 0.3897], ["Si", 0.6667, 0.3333, 0.3897], ["Si", 0.8333, 0.6667, 0.3897], ["Si", 0.8333, 0.1667, 0.3897], ["C", 0.1667, 0.6667, 0.3755], ["C", 0.3333, 0.0, 0.3755], ["C", 0.1667, 0.1667, 0.3755], ["C", 0.3333, 0.5, 0.3755], ["C", 0.5, 0.8333, 0.3755], ["C", 0.5, 0.3333, 0.3755], ["C", 0.6667, 0.6667, 0.3755], ["C", 0.8333, 0.0, 0.3755], ["C", 0.6667, 0.1667, 0.3755], ["C", 0.8333, 0.5, 0.3755], ["C", 0.0, 0.8333, 0.3755], ["C", 0.0, 0.3333, 0.3755], ["H", 0.1667, 0.6667, 0.3515], ["H", 0.3333, 0.0, 0.3515], ["H", 0.1667, 0.1667, 0.3515], ["H", 0.3333, 0.5, 0.3515], ["H", 0.5, 0.8333, 0.3515], ["H", 0.5, 0.3333, 0.3515], ["H", 0.6667, 0.6667, 0.3515], ["H", 0.8333, 0.0, 0.3515], ["H", 0.6667, 0.1667, 0.3515], ["H", 0.8333, 0.5, 0.3515], ["H", 0.0, 0.8333, 0.3515], ["H", 0.0, 0.3333, 0.3515], ["Si", 0.9995, 0.5028, 0.0004], ["Si", 0.167, 0.8348, 0.001], ["Si", 0.0073, 0.006, 0.9974], ["Si", 0.1662, 0.3391, 0.0014], ["Si", 0.3348, 0.6721, 0.0008], ["Si", 0.3359, 0.1687, 0.0011], ["Si", 0.4991, 0.5004, 0.9987], ["Si", 0.6684, 0.8382, 0.9993], ["Si", 0.499, 0.9994, 0.001], ["Si", 0.6629, 0.3322, 0.9993], ["Si", 0.8314, 0.6651, 0.999], ["Si", 0.8331, 0.1688, 0.9988], ["C", 0.1667, 0.6679, 0.0148], ["C", 0.3329, 0.0006, 0.015], ["C", 0.1694, 0.1717, 0.0137], ["C", 0.336, 0.5042, 0.0137], ["C", 0.5012, 0.8349, 0.0145], ["C", 0.5003, 0.3367, 0.0143], ["C", 0.6659, 0.6674, 0.0124], ["C", 0.8374, 0.0031, 0.0126], ["C", 0.6658, 0.1669, 0.0138], ["C", 0.8314, 0.4992, 0.0134], ["C", 0.9983, 0.8337, 0.0128], ["C", 0.9985, 0.3352, 0.014], ["Si", 0.1667, 0.6671, 0.0568], ["Si", 0.3333, 0.0002, 0.0569], ["Si", 0.1669, 0.1677, 0.0563], ["Si", 0.3347, 0.5012, 0.0565], ["Si", 0.5002, 0.8339, 0.0567], ["Si", 0.5001, 0.3347, 0.0565], ["Si", 0.6663, 0.6666, 0.0559], ["Si", 0.8347, 0.001, 0.0556], ["Si", 0.6666, 0.1669, 0.0562], ["Si", 0.833, 0.4999, 0.0562], ["Si", 0.9992, 0.8335, 0.0559], ["Si", 0.9993, 0.3337, 0.0565], ["C", 0.1667, 0.5, 0.0706], ["C", 0.3333, 0.8333, 0.0706], ["C", 0.1667, 1.0, 0.0706], ["C", 0.3333, 0.3333, 0.0706], ["C", 0.5, 0.6667, 0.0706], ["C", 0.5, 0.1667, 0.0706], ["C", 0.6667, 0.5, 0.0706], ["C", 0.8333, 0.8333, 0.0706], ["C", 0.6667, 1.0, 0.0706], ["C", 0.8333, 0.3333, 0.0706], ["C", 0.0, 0.6667, 0.0706], ["C", 0.0, 0.1667, 0.0706], ["Si", 0.1667, 0.5, 0.1132], ["Si", 0.3333, 0.8333, 0.1132], ["Si", 0.1667, 1.0, 0.1132], ["Si", 0.3333, 0.3333, 0.1132], ["Si", 0.5, 0.6667, 0.1132], ["Si", 0.5, 0.1667, 0.1132], ["Si", 0.6667, 0.5, 0.1132], ["Si", 0.8333, 0.8333, 0.1132], ["Si", 0.6667, 1.0, 0.1132], ["Si", 0.8333, 0.3333, 0.1132], ["Si", 0.0, 0.6667, 0.1132], ["Si", 0.0, 0.1667, 0.1132], ["C", 0.1667, 0.6667, 0.1274], ["C", 0.3333, 0.0, 0.1274], ["C", 0.1667, 0.1667, 0.1274], ["C", 0.3333, 0.5, 0.1274], ["C", 0.5, 0.8333, 0.1274], ["C", 0.5, 0.3333, 0.1274], ["C", 0.6667, 0.6667, 0.1274], ["C", 0.8333, 0.0, 0.1274], ["C", 0.6667, 0.1667, 0.1274], ["C", 0.8333, 0.5, 0.1274], ["C", 0.0, 0.8333, 0.1274], ["C", 0.0, 0.3333, 0.1274], ["Si", 0.1667, 0.6667, 0.1698], ["Si", 0.3333, 0.0, 0.1698], ["Si", 0.1667, 0.1667, 0.1698], ["Si", 0.3333, 0.5, 0.1698], ["Si", 0.5, 0.8333, 0.1698], ["Si", 0.5, 0.3333, 0.1698], ["Si", 0.6667, 0.6667, 0.1698], ["Si", 0.8333, 0.0, 0.1698], ["Si", 0.6667, 0.1667, 0.1698], ["Si", 0.8333, 0.5, 0.1698], ["Si", 0.0, 0.8333, 0.1698], ["Si", 0.0, 0.3333, 0.1698], ["C", 1.0, 0.5, 0.1839], ["C", 0.1667, 0.8333, 0.1839], ["C", 0.0, 0.0, 0.1839], ["C", 0.1667, 0.3333, 0.1839], ["C", 0.3333, 0.6667, 0.1839], ["C", 0.3333, 0.1667, 0.1839], ["C", 0.5, 0.5, 0.1839], ["C", 0.6667, 0.8333, 0.1839], ["C", 0.5, 1.0, 0.1839], ["C", 0.6667, 0.3333, 0.1839], ["C", 0.8333, 0.6667, 0.1839], ["C", 0.8333, 0.1667, 0.1839], ["Si", 1.0, 0.5, 0.2264], ["Si", 0.1667, 0.8333, 0.2264], ["Si", 0.0, 0.0, 0.2264], ["Si", 0.1667, 0.3333, 0.2264], ["Si", 0.3333, 0.6667, 0.2264], ["Si", 0.3333, 0.1667, 0.2264], ["Si", 0.5, 0.5, 0.2264], ["Si", 0.6667, 0.8333, 0.2264], ["Si", 0.5, 1.0, 0.2264], ["Si", 0.6667, 0.3333, 0.2264], ["Si", 0.8333, 0.6667, 0.2264], ["Si", 0.8333, 0.1667, 0.2264], ["C", 0.1667, 0.6667, 0.2406], ["C", 0.3333, 0.0, 0.2406], ["C", 0.1667, 0.1667, 0.2406], ["C", 0.3333, 0.5, 0.2406], ["C", 0.5, 0.8333, 0.2406], ["C", 0.5, 0.3333, 0.2406], ["C", 0.6667, 0.6667, 0.2406], ["C", 0.8333, 0.0, 0.2406], ["C", 0.6667, 0.1667, 0.2406], ["C", 0.8333, 0.5, 0.2406], ["C", 0.0, 0.8333, 0.2406], ["C", 0.0, 0.3333, 0.2406], ["H", 0.1667, 0.6667, 0.2647], ["H", 0.3333, 0.0, 0.2647], ["H", 0.1667, 0.1667, 0.2647], ["H", 0.3333, 0.5, 0.2647], ["H", 0.5, 0.8333, 0.2647], ["H", 0.5, 0.3333, 0.2647], ["H", 0.6667, 0.6667, 0.2647], ["H", 0.8333, 0.0, 0.2647], ["H", 0.6667, 0.1667, 0.2647], ["H", 0.8333, 0.5, 0.2647], ["H", 0.0, 0.8333, 0.2647], ["H", 0.0, 0.3333, 0.2647], ["O", 0.8292, 0.4847, 0.7077], ["O", 0.5326, 0.2908, 0.7162], ["O", 0.0762, 0.4311, 0.7085], ["O", 0.3476, 0.6686, 0.6524], ["Al", 0.3533, 0.2274, 0.721], ["O", 0.131, 0.8131, 0.828], ["O", 0.3756, 0.6659, 0.8551], ["O", 0.8614, 0.5736, 0.8181], ["Al", 0.2058, 0.5669, 0.7817], ["O", 0.4858, 0.9725, 0.653], ["O", 0.5709, 0.3984, 0.9059], ["O", 0.3413, 0.0557, 0.8115], ["O", 0.0383, 0.0217, 0.9616], ["O", 0.4442, 0.6529, 0.6994], ["Al", 0.6574, 0.8571, 0.9257], ["Ga", 0.3258, 0.2117, 0.7962], ["Ga", 0.0215, 0.5658, 0.7225], ["Al", 0.8222, 0.9813, 0.677], ["Al", 0.6912, 0.0413, 0.821], ["Al", 0.5005, 0.1536, 0.9434], ["Al", 0.6688, 0.7852, 0.7854], ["O", 0.4548, 0.1671, 0.8642], ["Al", 0.7136, 0.7965, 0.7254], ["O", 0.8488, 0.8428, 0.6983], ["Al", 0.1651, 0.2039, 0.8544], ["O", 0.6301, 0.5881, 0.7314], ["O", 0.3271, 0.6797, 0.9634], ["O", 0.0279, 0.8522, 0.9158], ["Ga", 0.9824, 0.7536, 0.798], ["O", 0.3055, 0.2454, 0.758], ["Ga", 0.6781, 0.5284, 0.7996], ["O", 0.3435, 0.0099, 0.9215], ["O", 0.6441, 0.1976, 0.9155], ["Al", 0.452, 0.5746, 0.7331], ["O", 0.907, 0.3527, 0.9056], ["Al", 0.4849, 0.8246, 0.6803], ["O", 0.2806, 0.7254, 0.8035], ["O", 0.1724, 0.3721, 0.9646], ["O", 0.3356, 0.8715, 0.8618], ["Al", 0.5791, 0.2504, 0.8361], ["O", 0.198, 0.446, 0.811], ["O", 0.1567, 0.1902, 0.8148], ["Al", 0.4041, 0.274, 0.8861], ["O", 0.8005, 0.7266, 0.7871], ["O", 0.3488, 0.1667, 0.9644], ["Al", 0.7985, 0.1843, 0.9256], ["O", 0.6621, 0.8434, 0.9636], ["O", 0.2962, 0.5176, 0.7551], ["O", 0.387, 0.9283, 0.7582], ["O", 0.5534, 0.7477, 0.7519], ["O", 0.6702, 0.3378, 0.6522], ["O", 0.7317, 0.1411, 0.7537], ["Ga", 0.3831, 0.5235, 0.8326], ["Al", 0.2236, 0.701, 0.843], ["O", 0.2721, 0.2253, 0.9152], ["Al", 0.7407, 0.3783, 0.8982], ["O", 0.3635, 0.8727, 0.7014], ["O", 0.8643, 0.8811, 0.8664], ["O", 0.8223, 0.6455, 0.9616], ["Al", 0.276, 0.8862, 0.7919], ["Al", 0.9055, 0.4534, 0.835], ["O", 0.069, 0.5265, 0.8567], ["O", 0.7447, 0.359, 0.8573], ["O", 0.1274, 0.853, 0.7685], ["O", 0.4873, 0.9943, 0.9638], ["Al", 0.2386, 0.8852, 0.73], ["Ga", 0.0083, 0.6876, 0.9368], ["O", 0.1718, 0.8343, 0.964], ["O", 0.1731, 0.6854, 0.9199], ["Al", 0.8463, 0.0341, 0.8679], ["O", 0.847, 0.1506, 0.6531], ["Al", 0.3389, 0.846, 0.937], ["O", 0.8338, 0.1787, 0.9628], ["Al", 0.0315, 0.2571, 0.8044], ["Al", 0.8718, 0.1029, 0.7416], ["O", 0.4951, 0.4945, 0.959], ["Al", 0.069, 0.4013, 0.8861], ["Ga", 0.3478, 0.5001, 0.6726], ["O", 0.027, 0.2274, 0.8708], ["O", 0.8099, 0.9276, 0.7548], ["Ga", 0.9916, 0.8216, 0.6785], ["O", 0.0222, 0.2348, 0.763], ["O", 0.3412, 0.3671, 0.8597], ["O", 0.6932, 0.716, 0.9141], ["O", 0.6391, 0.321, 0.963], ["O", 0.1882, 0.0688, 0.868], ["O", 0.1666, 0.3528, 0.6537], ["O", 0.2136, 0.4602, 0.9126], ["Al", 0.7592, 0.2822, 0.7796], ["O", 0.5207, 0.3478, 0.813], ["O", 0.1594, 0.8535, 0.6538], ["Ga", 0.3064, 0.378, 0.9381], ["O", 0.7897, 0.0284, 0.9082], ["O", 0.9382, 0.1412, 0.7039], ["O", 0.4883, 0.4878, 0.6527], ["O", 0.6547, 0.922, 0.7064], ["O", 0.9168, 0.3509, 0.8041], ["O", 0.6087, 0.9083, 0.7946], ["Ga", 0.1623, 0.351, 0.7353], ["Al", 0.8657, 0.7775, 0.8957], ["O", 0.6621, 0.8531, 0.6533], ["O", 0.4871, 0.8356, 0.9127], ["Ga", 0.3398, 0.9995, 0.6743], ["O", 0.9743, 0.9755, 0.6535], ["O", 0.2565, 0.0419, 0.7103], ["O", 0.6431, 0.1715, 0.81], ["O", 0.8564, 0.6525, 0.6537], ["O", 0.0117, 0.5182, 0.963], ["O", 0.6464, 0.9695, 0.8574], ["Ga", 0.1799, 0.0247, 0.9354], ["Al", 0.672, 0.4442, 0.7302], ["O", 0.5503, 0.6113, 0.8081], ["Al", 0.4761, 0.8412, 0.8733], ["Al", 0.1706, 0.5437, 0.9432], ["Al", 0.667, 0.5524, 0.9336], ["O", 0.9688, 0.4625, 0.6541], ["O", 0.3459, 0.1529, 0.6538], ["Ga", 0.9946, 0.3036, 0.676], ["Ga", 0.5641, 0.9392, 0.7525], ["Al", 0.2817, 0.9968, 0.8509], ["O", 0.0712, 0.7517, 0.71], ["Al", 0.8177, 0.4787, 0.6683], ["O", 0.8359, 0.5779, 0.9079], ["O", 0.3101, 0.3702, 0.7089], ["O", 0.7182, 0.4174, 0.7675], ["O", 0.8764, 0.1042, 0.825], ["O", 0.0659, 0.565, 0.7613]]}, "definitions": "The barrier for holes is the channel's valence edge less the insulator's, and that for electrons is the insulator's conduction edge less the channel's. By our own rule, the glass's valence edge passes over one filled level for every 20 anions, which in oxides usually puts it 0.2 to 0.7 eV under the highest, and with nitrogen can put it further. Its conduction edge passes over up to as many empty levels that are spread over fewer than ten atoms.", "run_times": ["r²SCAN and HSE06 on the channel's crystal (8 atoms): 8 s on 16 vCPUs (Intel Xeon).", "melt, quench and vibrations of the glass with PET-MAD, 6 runs (125 atoms): 1,809 to 3,033 s each on 4 vCPUs (AMD EPYC, Intel Xeon).", "r²SCAN relaxation of the glass in the DFT code, 6 runs (125 atoms): 130 to 569 s each on 16 vCPUs (AMD EPYC).", "levels of the glass in the DFT code, once with HSE06 and twice with dielectric-dependent PBE0, 6 runs (125 atoms): 205 to 572 s each on 16 vCPUs (AMD EPYC, Intel Xeon).", "melt and quench of the insulator on the channel with PET-MAD, 10 runs (295 atoms): 1,167 to 4,394 s each on 16 vCPUs (AMD EPYC).", "r²SCAN relaxation of the stack in the DFT code, 10 runs (391 atoms): 156 to 462 s each on 16 vCPUs (AMD EPYC, Intel Xeon)."]}